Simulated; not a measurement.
{"formula": "K2TcI6", "space_group": "P2_1/c", "property": "Bader charges", "method": {"name": "r²SCAN+rVV10, with Bader's analysis of the density", "program": "our DFT code", "known_error": "In our tests on over 100 crystals, our DFT code's and VASP's mean charges of an element differed by 0.01 e in the median, and by about 0.3 e at most, in perchlorates, where our DFT code's match a calculation with all the electrons."}, "notes": ["A Bader charge is not an oxidation state: in a salt it's usually smaller, and in an alloy it also counts how the atoms share the space.", "Our own script averages the atoms' charges, and gives any maximum of the density on a bond between two like atoms of a non-metal or metalloid to those atoms.", "The values leave out spin–orbit coupling.", "The remaining notes are on the crystal's structure and ground state.", "Without a U, the gap in r²SCAN+rVV10 of a compound with moments on an open d shell can be several times too narrow.", "With spin–orbit coupling a gap in r²SCAN+rVV10 is usually too narrow, so it needn't be nearer the real one than the gap without.", "r²SCAN+rVV10 can choose the wrong magnetic order, or give one to a crystal that really has none."], "caution": "The crystal's structure or ground state is in some doubt; see the notes after the results.", "structure": {"cell": {"a": 7.715, "b": 7.965, "c": 13.52, "beta": 124.19}, "sites": [["K", "4e", 0.2777, 0.0705, 0.7508], ["Tc", "2a", 0, 0, 0], ["I", "4e", 0.1696, 0.501, 0.7408], ["I", "4e", 0.2216, 0.7128, 0.0288], ["I", "4e", 0.3259, 0.1943, 0.0361]], "relaxed_in": "r²SCAN+rVV10", "starting_structure": "a measured one from the Crystallography Open Database"}, "values": {"mean_charges_e": {"K": 0.84, "Tc": 1.04, "I": -0.45}, "mean_basin_volumes_Å3": {"K": 22.7, "Tc": 16.0, "I": 47.0}}, "ground_state": {"method": "r²SCAN+rVV10", "program": "our DFT code", "energy_above_hull_meV_per_atom": 0, "magnetic_order": "antiferromagnetic"}, "notes_on_the_results": {"notes": ["The remaining notes are on the crystal's structure and ground state.", "An estimate puts this formula's other structure higher. It rests on a stored DFT result in our DFT code's r²SCAN, shifted by a fit to the scale of our DFT code's r²SCAN+rVV10. Only the shift depends on a structure that a learned potential relaxed.", "The ground state's band edges weren't searched for again with spin–orbit coupling, so its gap with that may be too wide."]}, "run_times": {"this_property": ["Our DFT code, r²SCAN+rVV10 single point with Bader charges (18 atoms, 60 k-points, spin-polarised): 1.9 min on 16 vCPUs (AMD EPYC)."]}}